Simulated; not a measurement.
{"formula": "BiCuF6", "space_group": "R-3", "property": "magnetic ground state among collinear orders", "method": {"name": "r²SCAN+U (U = 3 eV on Cu)", "program": "dft", "known_error": "It can choose the wrong order, or give one to a crystal that really has none, and on three antiferromagnets of divalent Cu in our tests, r²SCAN with a U made the strongest coupling 1.3 to 1.9 times the measured one. Its competing phases and elements may have used one too. Put on one zero, their energies agreed within 0.13 meV per atom in nine of ten, but about one magnetic run in fifty ended in another state."}, "notes": ["The moments are spins alone, and a site's is that within a sphere whose radius is about 0.4 of its atom's shortest bond.", "The values with spin–orbit coupling rest on a further run, with no atom moved and the spins started along c. All the others leave it out.", "In our tests on five chlorides and bromides, the gap in r²SCAN with a U was up to 1.5 eV too narrow. We have tested no fluoride, whose gap may be several eV too narrow.", "Where Cu is beyond divalent, the gap and the moments can be false: r²SCAN with a U gave both to LaCuO₃, whose films are paramagnetic metals (Wang et al., arXiv:2504.07369, 2025)."], "caution": "Some of these results are doubtful; see the notes after them.", "values": {"magnetic_order": "antiferromagnetic", "kind_of_order_is_decided_in_this_method": true, "net_moment_μB_per_formula_unit": 0.0, "site_moments_μB": {"Cu": [1.19, -1.19], "F": [0.1, -0.1]}, "with_spin_orbit": {"sizes_of_spin_moments_μB": {"Cu": 1.19}}, "without_it_on_the_same_k_points": {"sizes_of_spin_moments_μB": {"Cu": 1.19}}, "list_of_orders": [{"order": "the ground state's order (spins opposed in 2/3 of the Cu–Cu pairs at 5.19 Å and 1/3 at 5.67 Å)", "energy_meV_per_magnetic_atom": -25}, {"order": "spins opposed in none of the Cu–Cu pairs at 5.19 Å and all at 5.67 Å", "energy_meV_per_magnetic_atom": -18.7}, {"order": "spins opposed in 2/3 of the Cu–Cu pairs at 5.19 Å and 2/3 at 5.67 Å", "energy_meV_per_magnetic_atom": -15.6}, {"order": "parallel spins", "energy_meV_per_magnetic_atom": 0}]}, "structure": {"cell": {"a": 5.221, "c": 14.46}, "sites": [["Bi", "3a", 0, 0, 0], ["Cu", "3b", 0, 0, 0.5], ["F", "18f", 0.0372, 0.3744, 0.2431]], "relaxed_in": "r²SCAN+U (U = 3 eV on Cu)", "starting_structure": "a calculated one, made by putting other elements into a structure from the Materials Project or the Crystallography Open Database and relaxing it with the learned potential PET-OMat"}, "ground_state": {"method": "r²SCAN+U", "program": "dft", "energy_above_hull_meV_per_atom": 33}, "notes_on_the_results": {"notes": ["By their coarse meshes of k-points, the list's energies can be several meV off.", "Spins are opposed in 2/3 of the Cu–Cu pairs at 5.22 Å and in 1/3 at 5.69 Å. The spins form alternating (101) layers, 4.3 Å apart.", "This is the lowest state found from nine collinear starts. The list's distances and energies, per Cu, are from rougher runs with fewer k-points, on the structure relaxed from parallel spins. With the two compared states relaxed and with the full k-points, this state lies 28 meV per Cu below parallel spins. The list leaves out the state without moments, which lies at +1147.", "In its magnetic order, a distortion strains the crystal by up to 0.2%, which is averaged out in the structure that is given."]}}